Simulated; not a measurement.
{"formula": "NaBaAgGeS4", "space_group": "I-4", "property": "effective masses", "method": {"name": "r²SCAN without spin–orbit coupling or phonons, as the bare bands' conductivity masses, averaged over each edge's carriers at 300 K", "program": "The DFT code and BoltzTraP2 26.3.1", "known_error": "In our tests against HSE06 with spin–orbit coupling, r²SCAN's mean masses were 8% off for the electrons of 12 semiconductors and 13% off for the holes of nine, which were mostly too light."}, "notes": ["A carrier's mass is the harmonic mean over directions.", "The distance to the next band is the least at one k-point, among the states within 0.1 eV of the edge.", "Coordinates of k are in the reciprocal axes of the conventional cell.", "The remaining notes are on the crystal's structure and ground state.", "r²SCAN puts Cu's and Ag's filled d levels too high, so such a compound's gap is typically 0.6 to 1.1 eV too narrow, and can close."], "structure": {"cell": {"a": 6.988, "c": 8.002}, "sites": [["Na", "2a", 0, 0, 0], ["Ag", "2b", 0, 0, 0.5], ["Ba", "2c", 0, 0.5, 0.25], ["Ge", "2d", 0, 0.5, 0.75], ["S", "8g", 0.1777, 0.3054, 0.5945]], "relaxed_in": "r²SCAN", "starting_structure": "a calculated one from the Open Quantum Materials Database"}, "values": {"electron_mass_mₑ": 0.61, "electron_masses_by_direction_mₑ": {"in the ab plane": 0.69, "along c": 0.5}, "electron_density_of_states_mass_mₑ": 0.62, "effective_density_of_conduction_states_at_300_K_per_cm3": 1.2e+19, "conduction_bottom_at": "zone-boundary point k = (0, 0, 1)", "distance_to_the_next_conduction_band_eV": 1.09, "hole_mass_mₑ": 1.3, "hole_masses_by_direction_mₑ": {"in the ab plane": 1.1, "along c": 1.9}, "hole_density_of_states_mass_mₑ": 1.3, "effective_density_of_valence_states_at_300_K_per_cm3": 3.5e+19, "valence_top_at": "zone-boundary point k = (0, 0, 1)", "distance_to_the_next_valence_band_eV": 1.02}, "ground_state": {"method": "r²SCAN", "program": "dft", "energy_above_hull_meV_per_atom": 3, "magnetic_order": "none"}, "run_times": {"this_property": ["r²SCAN single point with band energies, 4 runs (8 atoms, 4×4×4 k-mesh): from 8 s (bands at 3 k-points) to 18 s (bands at 107 k-points) on 4 vCPUs, summing to 48 s.", "r²SCAN single point with band energies, 2 runs (8 atoms, 4×4×4 k-mesh, bands at 320 k-points): 8 s each on 16 vCPUs (AMD EPYC).", "BoltzTraP2, band interpolation and Boltzmann transport (8 atoms, 2 bands, 241 irreducible k-points): 9 s on 4 vCPUs (AMD EPYC).", "Together these used 8.1 vCPU-minutes."]}}